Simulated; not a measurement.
{"formula": "Na2ZnGe2Se6", "space_group": "I4/mcm", "property": "relaxed structure and ground state", "method": {"name": "LAK", "program": "VASP 6.6.1", "in_general": "The crystal is relaxed with density functional theory in VASP, a plane-wave PAW code, using LAK, a meta-GGA functional, with spin. DFT starts from a learned potential's guess (PET-MAD or PET-OMat) where that lies near the starting structure, and from the starting structure too where the guess goes far. A few collinear magnetic orders are tried wherever a moment survives, and the relaxation keeps the starting symmetry unless such an order lowers it. All this is at 0 K, for perfectly ordered crystals, without zero-point energy, spin–orbit coupling, a Hubbard U or long-range dispersion forces. VASP gives the energies, forces and stresses, and our own optimiser moves the atoms and the cell, with the stress corrected for the finite cutoff."}, "structure": {"cell": {"a": 7.967, "c": 19.163}, "sites": [["Na", "8f", 0, 0, 0.1284], ["Zn", "4b", 0, 0.5, 0.25], ["Ge", "8g", 0, 0.5, 0.0846], ["Se", "8h", 0.1595, 0.6595, 0], ["Se", "16l", 0.1647, 0.6647, 0.3385]], "relaxed_in": "LAK", "starting_structure": "a measured one from the Crystallography Open Database", "before_relaxation": {"space_group": "I4/mcm", "cell": {"a": 7.757, "c": 18.734}, "sites": [["Na", "8f", 0, 0, 0.1171], ["Zn", "4b", 0, 0.5, 0.25], ["Ge", "8g", 0, 0.5, 0.0853], ["Se", "8h", 0.1623, 0.6623, 0], ["Se", "16l", 0.1683, 0.6683, 0.3386]]}}, "values": {"volume_Å3_per_atom": 27.64, "density_g_per_cm3": 3.99, "formation_energy_eV_per_atom": -0.725, "band_gap_eV": 2.01, "least_direct_gap_eV": 2.14, "magnetic_order": "none"}, "measured": ["Measured at an unlisted temperature: a = 7.757 Å and c = 18.734 Å (Zhou et al., Dalton Transactions, 2016; COD 7038847). The relaxed volume is 7.9% larger. In the measured cell, the relaxed fractional coordinates put every atom within 0.22 Å of its measured place."], "notes_on_the_results": {"notes": ["Relaxed Na₂ZnGe₂Se₆: space group I4/mcm, 22 atoms in the primitive cell, 27.64 Å³ per atom, 3.99 g/cm³", "Neighbours: Na has 4 Se at 3.04 Å [NaSe₄, all to one side, with angles of 88 and 156°]. Zn has 4 Se at 2.51 Å [ZnSe₄ tetrahedron, angles 95 to 117°]. Ge has 4 Se (2 at 2.37 and 2 at 2.42 Å) [GeSe₄ tetrahedron, angles 96 to 115°]. Se1 has 2 Ge at 2.42 Å (84° apart). Se2 has 1 Ge at 2.37 Å, 1 Zn at 2.51 Å (Ge–Se–Zn 81°) and 2 Na at 3.04 Å. The shortest Zn–Ge distance is 3.17 Å and Ge–Ge 3.24 Å.", "Formation energy: −0.725 eV per atom, from bcc Na (space group Im-3m), hcp Zn (space group P6_3/mmc), Ge (space group Fd-3m) and trigonal Se (space group P3_121).", "Magnetism: no moments survive from a start with parallel spins.", "Band gap (LAK): 2.01 eV, indirect, from a point near k = (0.23, 0.23, 0) to the zone-boundary point k = (0, 0, 1). The least direct gap is 2.14 eV, at the zone-boundary point k = (0, 0, 1). Here k is in the reciprocal axes of the conventional cell."]}, "run_times": {"this_calculation": ["VASP, LAK single point (22 atoms, 9 k-points, spin-polarised, light settings): 10 min on 4 vCPUs (AMD EPYC).", "VASP, LAK single point (22 atoms, 32 k-points): 5.5 min on 16 vCPUs (AMD EPYC).", "The learned potential PET-OMat, finite-difference Hessian to precondition DFT's relaxation (22 atoms): 9 s on 4 vCPUs (AMD EPYC).", "VASP, LAK relaxation (22 atoms, 9 k-points, 7 steps): 17 min on 16 vCPUs (AMD EPYC).", "VASP, LAK single point with band energies (22 atoms, 16 k-points, bands at 57 k-points): 15 min on 16 vCPUs (Intel Xeon).", "Together these used 11 vCPU-hours."]}}